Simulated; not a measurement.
{"formula": "CaPd5P2", "space_group": "Immm", "property": "electric field gradients and quadrupole couplings", "method": {"name": "r²SCAN", "program": "dft", "known_error": "In our tests on 74 crystals, 83 quadrupole couplings of various elements lay typically 10% from the measured ones, and within 25% four times in five, though small ones can be far off."}, "notes": ["The gradients are for atoms at rest. Vzz is the tensor's principal value of largest size. A coupling is the size of eQVzz/h, for the isotope's tabulated quadrupole moment Q (Stone, IAEA, INDC(NDS)-0833, 2021). A site's number counts its element's sites in the structure's order."], "caution": "Some of these results are doubtful; see the notes after them.", "structure": {"cell": {"a": 4.043, "b": 6.951, "c": 9.356}, "sites": [["Ca", "2a", 0, 0, 0], ["Pd", "2d", 0.5, 0, 0.5], ["Pd", "8l", 0, 0.198, 0.3452], ["P", "4j", 0.5, 0, 0.2525]], "relaxed_in": "r²SCAN", "starting_structure": "a calculated one from the Open Quantum Materials Database"}, "values": {"sites": {"Ca": {"Vzz_1e21_V_per_m2": 0.85, "asymmetry": 0.84, "Vzz_axis": "along c", "isotope": "43Ca", "quadrupole_coupling_size_MHz": 0.836, "highest_NQR_line_MHz": 0.166}, "Pd1": {"Vzz_1e21_V_per_m2": null}, "Pd2": {"Vzz_1e21_V_per_m2": null}, "P": {"Vzz_1e21_V_per_m2": 4.08, "asymmetry": 0.62}}}, "ground_state": {"method": "r²SCAN", "program": "dft", "energy_above_hull_meV_per_atom": 47, "magnetic_order": "none"}, "notes_on_the_results": {"notes": ["In 10²¹ V/m², Vzz comes out as +4.29 (asymmetry 0.49) at Pd1 and +3.14 (asymmetry 0.70) at Pd2. That isn't given as a value, since it's what is left of large parts that cancel, on which our codes have disagreed.", "At P, a coarser mesh of k-points may change the gradient by up to a quarter, or by 0.04 × 10²¹ V/m² where it is small.", "Where the asymmetry is near 1, Vzz's sign and axis say little."]}, "run_times": {"this_property": ["r²SCAN single point with electric field gradients, 2 runs (8 atoms): 15 s (1,536 k-points) and 22 s (2,880 k-points) on 16 vCPUs (AMD EPYC)."]}}